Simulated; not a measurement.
{"formula": "BaCa2MgSi2O8", "space_group": "P-3", "property": "point defect", "of": {"defect": "La on Ca's site"}, "method": {"name": "HSE06 supercell at one k-point, with the atoms held where r²SCAN left them after a search in PBEsol, and corrected for its size", "program": "VASP 6.6.1, with our DFT code for the band gap and the permittivities, and pydefect 0.10.1 for the correction", "known_error": "Twenty donors' levels were 0.13 eV from measured ones on average, but the eight deeper than 0.1 eV were 0.3 off and the worst 1.2."}, "notes": ["Charges from +1 to −3 were calculated, in a supercell of 112 atoms whose images lie 10.9 Å apart. There, at one mean-value k-point, away from Γ, VASP relaxed 21 defect structures with PBEsol, and then, with r²SCAN, the best at each charge that the defect held. A relaxation stops, often at its first step in the second functional, once it is predicted to gain under 4 meV more in the first or 8 meV in the second, and that gain is counted. One that runs out of steps may have up to 50 meV left. The size correction (after Kumagai and Oba) uses a static permittivity of 10.2 to 13.8 by axis.", "VASP then ran HSE06 on four of the defect's structures and on the perfect cell, with the atoms held. Those are the states that were stable in r²SCAN or might become so, with any other spin that lay lowest in PBEsol but that neither of the two could hold, and the hybrid hasn't tested any other charge. The valence-band top is the perfect cell's highest level, moved by r²SCAN's step from its k-point to the true top, and the gap of 6.9 eV is HSE06's by our DFT code.", "Where La has a partly filled d or f shell, its levels are less sure, since its structures and spins come from semilocal functionals, and a hybrid too can misplace such a shell.", "This La has its usual valence at a charge of +1, so at −2 the last electrons may be trapped on the host's atoms beside it. Only the nearest neighbours are listed, so longer bonds may be left out.", "The remaining notes are on the crystal's structure and ground state.", "The gap in r²SCAN is typically 20 to 30% too narrow, by our tests."], "caution": "Some of these results are doubtful; see the notes after them.", "structure": {"cell": {"a": 5.425, "c": 6.8}, "sites": [["Ba", "1a", 0, 0, 0], ["Ca", "2d", "1/3", "2/3", 0.3407], ["Mg", "1b", 0, 0, 0.5], ["Si", "2d", "1/3", "2/3", 0.7727], ["O", "2d", "1/3", "2/3", 0.0085], ["O", "6g", 0.1163, 0.3544, 0.6752]], "relaxed_in": "r²SCAN", "starting_structure": "a measured one from the Crystallography Open Database"}, "values": {"host_band_gap_eV": 6.93, "stable_charges": null, "transition_levels": [{"charges": "+1/-2", "above_valence_band_eV": null, "below_conduction_band_eV": null}]}, "ground_state": {"method": "r²SCAN", "program": "our DFT code", "energy_above_hull_meV_per_atom": 0, "magnetic_order": "none"}, "notes_on_the_results": {"notes": ["The study in r²SCAN has these doubts. At a charge of 0 the electron settles on La, whose empty 4f levels r²SCAN puts too low, so that charge's energy and levels aren't settled. The hybrid ran only on its structures, so a level beside a charge of 0 isn't settled here either.", "As the Fermi level rises through the gap, the defect's charge seems to go from +1 to −2. (+1/−2) isn't settled: at a charge of 0, the study in r²SCAN, with self-interaction taken out, traps its electron, and the hybrid binds it less than that study does, and by under 0.6 eV if at all, on a structure from that study. The charge of +1 may not be stable at all, since the state at a charge of −1 may lie lower. The charge of −2 may not be stable at all, since the state at a charge of 0 may lie lower.", "Counting from the valence-band top, the study from r²SCAN's energies, in the same gap, has (+1/0) at 5.17 eV. That study's energy at a charge of 0 isn't plain r²SCAN's, whose self-interaction tends to spread a carrier. The trapped electron's energy is taken from its orbital, as calculated in the same structure without that carrier. Not all of that study's levels are settled.", "At a charge of +1, it has 7 O at 2.27 to 2.72 Å, where Ca had 7 O at 2.26 to 2.73 Å. At a charge of −2, with one unpaired electron and 31% of the atoms' spin on one La, it has 7 O at 2.34 to 2.82 Å, where Ca had 7 O at 2.26 to 2.73 Å (of which 1 O is now 2.99 Å away), and lies 0.3 Å off the site, and one O atom has moved 1.3 Å off its site.", "With self-interaction taken out, the study in r²SCAN traps an electron 1.77 eV from the conduction-band bottom, at a charge of 0. Methods can differ by half an eV or more on such a carrier, even on one structure.", "These further numbers aren't settled. A state at a charge of 0 isn't counted, since a carrier is bound less than in r²SCAN with its self-interaction taken out. If it is counted, then by HSE06's own states, at +1, 0, −2 and −3, (+1/−2) lies 0.54 eV below the conduction-band bottom, and the metastable (+1/0) lies 0.09 eV below the conduction-band bottom.", "No starting structure put a second electron into the first one's distortion, so a state with two may lie lower than any here, which would deepen its level or add one.", "HSE06 often makes so wide a gap too narrow, by a few tenths of an eV or, in the widest, by over 2 eV, so levels may lie further from one edge or both than is given, and one just inside the true gap may be missed.", "The remaining notes are on the crystal's structure and ground state.", "Learned potentials relaxed some other structures of this formula and put them higher, and DFT didn't calculate them, so one may still be lower."]}, "run_times": {"this_property": ["Our DFT code, r²SCAN single point (14 atoms, 72 k-points): 8 s on 4 vCPUs (AMD EPYC).", "Our DFT code, HSE06 single point with band energies (14 atoms, 36 k-points, bands at 1 k-point): 34 s on 16 vCPUs (AMD EPYC).", "Our DFT code, r²SCAN single point with band energies (14 atoms, 135 k-points, bands at 4 k-points): 8 s on 4 vCPUs (AMD EPYC).", "Our DFT code, r²SCAN DFPT Γ-point phonons, permittivity and Born charges with their ground state (14 atoms, 72 k-points, further k-points of its own for the field's response): 18 s on 16 vCPUs (AMD EPYC).", "pydefect, finite-size charge corrections, 31 runs: 2 to 3 s each on 4 vCPUs, summing to 74 s.", "Its runs, timed or not, include those on the perfect crystal, and the semilocal search for the defect's structures."]}}